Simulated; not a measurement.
{"material": "amorphous SiO₂/largely crystalline HfO₂ with an oxide layer of 75% Y and 25% Ge", "family": "dipole layers between amorphous silica and largely crystalline hafnia", "design": {"dopant": "Y", "codopant": "Ge", "share": 25}, "added_cations_1e14_per_cm2": {"Ge": 1.81, "Y": 5.44}, "method": "Learned potentials made this structure. NEP89 quenched the two films, and PET-MAD relaxed them, and then, with every mass set to 25 u, melted the middle of the stack at 5000 K, held it at 3200 K for 4.5 ps, cooled it to 1400 K in 9 ps and then to 100 K, and relaxed it. r²SCAN at 500 eV (PAW, Γ point, dipole correction) then relaxed it for up to 12 steps, towards 0.12 eV/Å. Atoms tagged 0 stayed where the potentials put them, and those tagged 2 moved as one body. The undoped stacks' and crystalline oxides' values were calculated beforehand in the DFT code, with the same PAW files. A threshold shift is the vacuum step of a blank, which is the same stack with a layer of HfO₂, less this stack's.", "check_against_measurements": "This method missed its check: for six elements, differences between mean shifts were 0.32 V off, where 0.25 was allowed and predicting no change gives 0.44. That supports a large change's direction, and not its size. The other quantities are unchecked. No measured shift was compared for Ge. Measured with Y alone, in other stacks: −0.14 V for 0.1 nm of its oxide, and −0.22 V for 0.7 nm (Zheng et al., IEEE Transactions on Electron Devices, 2022).", "limits": "There is no silicon channel, gate metal or fixed charge, and the layer was put at the interface by hand. The potentials have no explicit long-range electrostatics. PET-MAD's energies favour large dipoles more than r²SCAN's do, so it probably exaggerates differences between layers. The slab's free faces can set its gap. The melt's height is fixed by an assumed volume for each oxide, which the added thickness mostly repeats.", "note": "This is one small glass. Its step scatters from glass to glass by 0.6 to 1.2 V, depending on the layer, so only the mean of many is a prediction. A state's shares are as the DFT code divides it among the atoms, and another division would give other shares.", "zero_of_the_shifts": "The blank only adds HfO₂ to HfO₂, which should shift nothing, yet its vacuum step lies 0.26 ± 0.05 V from that of the stack with no layer, for an unknown cause. So the zero of these shifts is unsure by about that much, and those from the blank were mostly more negative than the measured ones.", "threshold_shift_of_all_cells_V": {"mean": -0.322, "standard_error": 0.075, "cells": 128, "mean_from_the_stack_with_no_layer": -0.057}, "r2SCAN": {"vacuum_step_hafnia_less_silica_eV": -0.493, "slab_gap_eV": 4.311, "highest_filled_state_shares": {"Si": 0.0, "O": 0.95, "Hf": 0.05, "Y": 0.0, "Ge": 0.0}, "lowest_empty_state_shares": {"Si": 0.16, "O": 0.66, "Hf": 0.03, "Y": 0.13, "Ge": 0.03}, "threshold_shift_V": -1.359, "largest_force_left_eV_per_angstrom": 0.08, "dopants": {"Ge": {"effective_coordination_number": 3.93, "oxygen_bond_angstrom": 1.748, "share_of_its_oxygens_on_Si": 0.0, "share_of_its_oxygens_on_Hf": 0.5}, "Y": {"effective_coordination_number": 4.89, "oxygen_bond_angstrom": 2.221, "share_of_its_oxygens_on_Si": 0.48, "share_of_its_oxygens_on_Hf": 0.35}}, "Si_O_Si_bridges": 44, "oxygens_on_one_Si": 8, "O_O_bonds": 0}, "structure_from_the_learned_potentials": {"cell_angstrom": [10.5, 10.5, 29.0], "elements": "Si Si Si O O O O O Si O O O O O O O O O Si O Si O O O Si O O O O O Si O Si O O Si Si O Si Si Si O O O Si O O O Si O O Si O Si Si O O O O O O O O Si O O O Si Si O Si Si Hf O O Hf Hf O Hf O O O O O O Hf O Hf O Hf Hf O O Hf Hf O O O O Hf O O Hf O O O O Hf Hf Hf O Hf O O O O O Hf O O O O O Hf O Hf Hf O Hf O O O Hf O Hf O O O O O Hf O O O Y O Y O O O Y O Y Y O O O O O Ge O Ge Y O O", "tags": "101000110010010110110100101010110101100011110110011011010001100101011000122122212221121222221212122211121121112211112121112121221111222221211121111111111111111111111", "positions_angstrom": [[5.927, 7.559, 11.405], [5.356, 6.507, 5.797], [5.504, 1.629, 9.131], [4.18, 5.397, 5.636], [1.628, 4.806, 5.565], [1.114, 8.47, 7.731], [4.652, 2.511, 10.185], [2.341, 6.285, 12.196], [8.049, 5.33, 6.009], [6.78, 2.412, 8.462], [9.977, 2.117, 12.835], [6.089, 2.103, 5.945], [2.906, 4.525, 7.861], [1.161, 1.062, 18.253], [0.042, 10.028, 5.933], [6.367, 4.439, 10.576], [7.306, 6.608, 11.413], [6.75, 5.894, 5.204], [2.692, 5.609, 9.079], [6.306, 9.067, 11.926], [1.043, 8.726, 6.139], [5.407, 7.771, 9.837], [2.514, 9.02, 5.58], [9.442, 9.755, 8.265], [0.696, 1.163, 9.478], [4.476, 9.098, 7.483], [4.098, 0.043, 12.142], [7.927, 3.803, 6.518], [1.805, 0.74, 13.532], [8.487, 1.21, 6.714], [7.765, 5.124, 10.804], [3.432, 2.967, 12.245], [0.017, 8.71, 8.889], [10.247, 6.262, 12.257], [3.513, 2.834, 5.924], [0.563, 1.78, 14.06], [9.978, 3.089, 11.506], [0.571, 7.324, 5.479], [4.574, 1.642, 6.297], [4.758, 7.742, 8.317], [3.135, 3.001, 10.643], [0.738, 10.011, 9.832], [5.896, 0.375, 10.093], [6.444, 1.263, 12.568], [0.358, 5.767, 5.918], [2.074, 1.957, 9.956], [2.908, 8.605, 13.5], [5.62, 6.753, 7.38], [9.351, 6.058, 8.444], [1.308, 6.051, 9.863], [8.804, 5.066, 9.561], [4.083, 9.208, 5.903], [3.248, 4.583, 10.24], [1.017, 5.712, 11.477], [9.804, 0.37, 7.137], [9.675, 7.427, 9.297], [4.896, 7.964, 5.178], [0.142, 5.61, 7.539], [4.504, 1.344, 7.901], [8.608, 4.007, 11.772], [2.938, 9.018, 20.039], [0.369, 1.413, 7.841], [4.37, 0.25, 5.479], [3.304, 6.98, 13.292], [9.456, 5.36, 5.182], [3.943, 0.278, 14.748], [3.315, 7.041, 8.484], [3.143, 10.2, 13.437], [5.71, 0.062, 11.707], [8.207, 6.273, 7.33], [3.06, 4.377, 6.237], [7.349, 2.369, 6.926], [6.256, 7.118, 18.065], [9.927, 5.169, 23.766], [6.43, 7.976, 23.821], [8.173, 10.119, 19.704], [1.18, 9.127, 23.39], [9.929, 10.419, 23.767], [8.178, 3.877, 23.395], [1.277, 3.186, 14.453], [1.179, 7.657, 22.0], [1.177, 5.133, 21.808], [2.928, 5.17, 23.761], [6.592, 2.42, 16.259], [8.236, 0.98, 18.232], [2.929, 1.294, 22.291], [0.996, 3.587, 18.035], [8.181, 9.126, 23.394], [6.426, 2.727, 23.822], [6.428, 1.29, 22.297], [1.178, 3.877, 23.389], [8.176, 2.406, 22.008], [3.027, 3.104, 16.465], [2.93, 6.543, 22.291], [8.247, 4.998, 19.66], [4.687, 10.383, 21.809], [4.846, 0.854, 18.003], [2.93, 7.98, 23.817], [4.684, 5.134, 21.81], [4.679, 3.877, 23.392], [4.769, 3.314, 18.366], [8.313, 3.544, 18.156], [1.127, 10.075, 19.604], [8.179, 7.656, 22.005], [9.244, 8.717, 16.684], [8.242, 6.542, 18.245], [8.178, 5.13, 21.811], [2.932, 7.549, 18.655], [10.118, 7.387, 17.865], [2.872, 2.397, 18.367], [4.681, 7.658, 22.003], [9.926, 1.291, 22.294], [9.792, 8.98, 19.443], [6.572, 3.756, 19.97], [4.797, 6.978, 12.471], [10.311, 6.103, 15.981], [8.178, 10.381, 21.812], [6.561, 2.351, 18.467], [6.428, 5.167, 23.768], [9.946, 0.976, 20.197], [2.851, 3.765, 19.864], [6.391, 5.43, 16.657], [1.177, 10.382, 21.807], [9.929, 2.306, 18.619], [9.932, 7.979, 23.817], [4.685, 10.143, 19.647], [4.682, 9.127, 23.392], [1.176, 2.406, 22.0], [1.139, 4.909, 19.707], [4.46, 6.154, 18.261], [6.387, 0.983, 20.138], [10.052, 6.271, 20.006], [6.43, 6.541, 22.295], [4.679, 2.408, 22.002], [9.928, 6.542, 22.293], [6.429, 10.417, 23.77], [2.93, 10.42, 23.76], [7.879, 4.034, 14.511], [2.927, 2.729, 23.815], [9.947, 3.708, 20.076], [4.726, 4.782, 19.746], [3.077, 1.027, 20.046], [9.929, 2.729, 23.819], [1.329, 8.665, 18.065], [5.284, 10.076, 16.327], [6.47, 8.21, 16.379], [9.184, 5.901, 14.12], [5.227, 3.786, 14.323], [10.048, 1.219, 15.153], [6.391, 6.243, 20.067], [5.657, 3.341, 12.185], [8.174, 7.711, 14.175], [1.696, 4.96, 16.084], [3.424, 2.534, 14.499], [6.583, 8.959, 19.275], [7.257, 10.307, 15.209], [4.447, 8.73, 17.946], [0.797, 4.043, 11.464], [10.021, 2.027, 10.27], [6.448, 4.104, 15.603], [3.073, 6.186, 14.676], [7.958, 8.712, 15.533], [8.041, 1.687, 14.535], [1.473, 6.144, 18.028], [2.85, 6.276, 20.239]]}, "structure_after_r2SCAN": {"cell_angstrom": [10.5, 10.5, 29.0], "elements": "Si Si Si O O O O O Si O O O O O O O O O Si O Si O O O Si O O O O O Si O Si O O Si Si O Si Si Si O O O Si O O O Si O O Si O Si Si O O O O O O O O Si O O O Si Si O Si Si Hf O O Hf Hf O Hf O O O O O O Hf O Hf O Hf Hf O O Hf Hf O O O O Hf O O Hf O O O O Hf Hf Hf O Hf O O O O O Hf O O O O O Hf O Hf Hf O Hf O O O Hf O Hf O O O O O Hf O O O Y O Y O O O Y O Y Y O O O O O Ge O Ge Y O O", "tags": "101000110010010110110100101010110101100011110110011011010001100101011000122122212221121222221212122211121121112211112121112121221111222221211121111111111111111111111", "positions_angstrom": [[6.011, 7.486, 11.335], [5.356, 6.507, 5.797], [5.538, 1.575, 9.104], [4.18, 5.397, 5.636], [1.628, 4.806, 5.565], [1.114, 8.47, 7.731], [4.708, 2.438, 10.174], [2.419, 6.038, 12.211], [8.049, 5.33, 6.009], [6.78, 2.412, 8.462], [10.078, 2.02, 12.771], [6.089, 2.103, 5.945], [2.906, 4.525, 7.861], [1.505, 0.73, 17.927], [0.042, 10.028, 5.933], [6.429, 4.394, 10.506], [7.388, 6.556, 11.305], [6.75, 5.894, 5.204], [2.739, 5.588, 9.08], [6.383, 8.988, 11.872], [1.043, 8.726, 6.139], [5.446, 7.753, 9.8], [2.514, 9.02, 5.58], [9.442, 9.755, 8.265], [0.738, 1.122, 9.453], [4.476, 9.098, 7.483], [4.138, -0.096, 11.96], [7.927, 3.803, 6.518], [1.888, 0.549, 13.374], [8.487, 1.21, 6.714], [7.833, 5.057, 10.749], [3.501, 2.892, 12.195], [0.017, 8.71, 8.889], [10.293, 6.15, 12.157], [3.513, 2.834, 5.924], [0.701, 1.618, 13.95], [10.033, 3.004, 11.453], [0.571, 7.324, 5.479], [4.574, 1.642, 6.297], [4.758, 7.742, 8.317], [3.188, 2.948, 10.608], [0.766, 9.975, 9.817], [5.963, 0.285, 9.991], [6.463, 1.16, 12.473], [0.358, 5.767, 5.918], [2.123, 1.904, 9.912], [2.917, 8.426, 13.264], [5.62, 6.753, 7.38], [9.351, 6.058, 8.444], [1.364, 6.01, 9.859], [8.868, 5.002, 9.512], [4.083, 9.208, 5.903], [3.324, 4.529, 10.2], [1.082, 5.595, 11.44], [9.804, 0.37, 7.137], [9.687, 7.418, 9.297], [4.896, 7.964, 5.178], [0.142, 5.61, 7.539], [4.504, 1.344, 7.901], [8.672, 3.915, 11.689], [3.275, 8.668, 19.754], [0.369, 1.413, 7.841], [4.37, 0.25, 5.479], [3.418, 6.832, 13.2], [9.456, 5.36, 5.182], [4.066, -0.011, 14.551], [3.315, 7.041, 8.484], [3.201, 10.0, 13.252], [5.758, -0.038, 11.6], [8.207, 6.273, 7.33], [3.06, 4.377, 6.237], [7.349, 2.369, 6.926], [6.563, 6.818, 17.803], [10.271, 4.8, 23.449], [6.774, 7.607, 23.504], [8.509, 9.788, 19.394], [1.524, 8.758, 23.073], [10.273, 10.05, 23.45], [8.522, 3.508, 23.078], [1.478, 2.978, 14.333], [1.523, 7.288, 21.683], [1.521, 4.764, 21.491], [3.271, 4.8, 23.445], [6.764, 2.16, 15.997], [8.545, 0.643, 17.912], [3.273, 0.924, 21.975], [1.298, 3.265, 17.733], [8.525, 8.757, 23.078], [6.77, 2.358, 23.505], [6.772, 0.921, 21.98], [1.522, 3.508, 23.073], [8.52, 2.037, 21.691], [3.345, 2.895, 16.252], [3.273, 6.174, 21.975], [8.57, 4.656, 19.338], [5.031, 10.014, 21.492], [5.158, 0.51, 17.701], [3.274, 7.61, 23.5], [5.028, 4.764, 21.493], [5.023, 3.508, 23.075], [5.088, 2.968, 18.104], [8.628, 3.216, 17.815], [1.47, 9.757, 19.297], [8.523, 7.287, 21.689], [9.562, 8.499, 16.456], [8.562, 6.262, 17.98], [8.522, 4.761, 21.495], [3.248, 7.217, 18.371], [10.424, 7.102, 17.603], [3.188, 2.071, 18.098], [5.025, 7.288, 21.687], [10.27, 0.922, 21.978], [10.126, 8.646, 19.172], [6.91, 3.425, 19.662], [4.889, 6.86, 12.366], [10.565, 5.844, 15.775], [8.522, 10.012, 21.495], [6.879, 2.012, 18.194], [6.772, 4.798, 23.452], [10.284, 0.637, 19.86], [3.158, 3.418, 19.576], [6.74, 5.183, 16.427], [1.521, 10.013, 21.491], [10.245, 1.966, 18.272], [10.276, 7.61, 23.501], [5.019, 9.791, 19.349], [5.026, 8.758, 23.076], [1.52, 2.037, 21.684], [1.444, 4.559, 19.41], [4.768, 5.825, 17.958], [6.719, 0.644, 19.83], [10.374, 5.924, 19.717], [6.774, 6.172, 21.979], [5.023, 2.039, 21.685], [10.272, 6.173, 21.976], [6.773, 10.048, 23.454], [3.274, 10.051, 23.443], [7.939, 3.791, 14.232], [3.271, 2.36, 23.499], [10.25, 3.355, 19.745], [5.039, 4.456, 19.441], [3.392, 0.672, 19.738], [10.273, 2.36, 23.502], [1.658, 8.355, 17.775], [5.51, 9.727, 16.027], [6.812, 7.955, 16.15], [9.313, 5.656, 14.031], [5.276, 3.668, 14.21], [10.205, 1.066, 15.062], [6.707, 5.899, 19.757], [5.757, 3.266, 12.113], [8.46, 7.53, 13.948], [1.98, 4.723, 15.863], [3.607, 2.225, 14.34], [6.896, 8.638, 19.017], [7.492, 10.071, 14.955], [4.767, 8.394, 17.661], [0.862, 3.934, 11.395], [10.042, 1.946, 10.231], [6.58, 3.85, 15.404], [3.319, 6.13, 14.634], [8.272, 8.52, 15.316], [8.205, 1.483, 14.343], [1.763, 5.84, 17.77], [3.194, 5.914, 19.926]]}, "run_times": ["melt and quench of 2 cells with the learned potential PET-MAD, 64 runs (165 atoms): 2,286 to 6,324 s each on 4 vCPUs (AMD EPYC, Intel Xeon).", "r²SCAN relaxation, 128 runs (165 atoms): 93 to 1,275 s each on 16 vCPUs (AMD EPYC, Intel Xeon).", "HSE06 single point, 4 runs (165 atoms): 415 to 929 s each on 16 vCPUs (AMD EPYC, Intel Xeon)."]}